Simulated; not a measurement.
{"molecule": "Hf(NMe2)3(NEtMe)", "what": "How tris(dimethylamido)(ethylmethylamido)hafnium ionises, takes up an electron and breaks into ions, in the gas", "formula": "C9H26HfN4", "ligands": {"NMe2": "dimethylamido", "NEtMe": "ethylmethylamido"}, "about": "Each species is calculated as one molecule in vacuum, in its lowest form found. Molecules are chosen to fill series, and some have never been made.", "series": ["The ions of Hf(NMe2)3X, in the gas", "The ions of Hf(NMe2)ₙ(NEtMe), in the gas", "The ions of Hf(NMe2)₄₋ₙ(NEtMe)ₙ, in the gas", "Ions by the loss of NMe2 from Hf(NMe2)3X, in the gas", "Ions by the loss of X from Hf(NMe2)3X, in the gas", "Ions by the loss of NEtMe from Hf(NMe2)ₙ(NEtMe), in the gas"], "method": {"program": "PySCF 2.15.1, with density fitting. Our own code converges most of its orbitals, by direct minimisation, moves the atoms, and does some of its sums in a faster order.", "structures": "Relaxed in ωB97X-D3(BJ) and def2-TZVP (def2-SVP on C and H past 12 atoms), with core potentials beyond Kr, and with diffuse s and p functions for an anion. Differences of its forces gave the harmonic vibrations. Hirshfeld's charges and spins rest on spherical, spin-restricted Hartree–Fock atoms in their ground configurations, with fractional fillings.", "search": "A neutral's shapes, conformers and spins were searched with the learned potential OrbMol-v2, and then with DFT. Each ion was relaxed in its likely spins, first in def2-SVP, from the neutral's structure, from forms that the potential proposed and, with up to 8 atoms, from stretched and bent ones. NMe2⁺ also started with a hydrogen moved on to the radical's N, O or S. An ion is given in the lowest form that any start reached, even if its bonds changed. Other isomers weren't searched for, and may lie lower.", "energies": "Differences of single points on those structures, with all electrons and scalar relativity (X2C), in x2c-TZVPPall with diffuse s, p and d functions (on H, x2c-TZVPall with a diffuse s). Each electronic state is the lowest found in ωB97X-D3(BJ), and the other methods start from it. Open shells are unrestricted, and so is a singlet where that was found to lower it. The main method is ωB97M-V, whose VV10 term is added after convergence, and B2GP-PLYP is a double hybrid. Each species has the spin that is lowest in ωB97M-V, unless all three other functionals put another lower. PBE0, and r²SCAN more so, tend to spread a hole or an extra electron too widely, which makes such ions too stable. An anion counts only if it holds its electron, in ωB97M-V and at its own structure, since the energy of one that doesn't depends on the basis.", "shared_terms": "Every method's value includes the same spin–orbit shift, from two-component X2C with Boettger's screening, in a split-valence basis, with 30% exact and 70% non-collinear Slater exchange, whose spin part is scaled where a transition metal's spin would otherwise change. In tests that scaling itself lowered a state by up to 0.14 eV (2% of an ionisation energy), and which states had it isn't recorded. The shift can also miss much of a degenerate level's lowering, which matters most in small radicals of heavy metals. Adiabatic values and thresholds are for 0 K, with the same unscaled zero-point energies. Vertical ones have none. An affinity is positive where the anion lies below the neutral.", "neutrals_whose_search_was_refined_in_PBE0-D3(BJ)_in_dft": ["Hf(NMe2)3(NEtMe)", "Hf(NMe2)2(NEtMe)", "NMe2", "Hf(NMe2)3", "NEtMe"]}, "checks_against_measurements": ["On 24 measured vertical ionisation energies of transition metals' compounds (d⁰ and d¹⁰ halides and oxides, metallocenes and two carbonyls), ωB97M-V is off by a mean of 0.22 eV (2.3%), which passes the limit of 5% that was set beforehand, as do its trends. It had no case like this one, so this counts as unchecked.", "On 23 measured adiabatic ionisation energies of transition metals' compounds (small oxides, carbonyls, Cp compounds and three monofluorides), ωB97M-V is off by a mean of 0.22 eV (2.9%), which passes the limit of 5% that was set beforehand, as do its trends. It had no case like this one, so this counts as unchecked.", "On 36 measured adiabatic electron affinities of transition metals' compounds (mostly oxides and carbonyls, with only two halides), ωB97M-V is off by a mean of 0.20 eV (9.8%), which passes the limit of 12% that was set beforehand, as do its trends. It had no case like this one, so this counts as unchecked.", "On 14 measured vertical detachment energies (two thirds of them of metal halides' closed-shell anions), ωB97M-V is off by a mean of 0.13 eV (2.7%), but that is too few to judge. It gave no value for 1 more. Its mean signed error is -2.0%, and its largest is 0.22 eV. Its differences between related molecules are 17% off, and 5 of the 5 that are clearly not zero have the right sign. The other methods' mean errors are PBE0-D3(BJ) 11.1% on 14, r²SCAN-D4 15.0% on 14, B2GP-PLYP-D3(BJ) 5.4% on 14, CCSD(T) 1.2% on 14.", "On 16 measured thresholds of dissociative ionisation (of halomethanes, three hydrides and three carbonyls), ωB97M-V is off by a mean of 0.25 eV (2.1%), which passes the limit of 3% that was set beforehand, as do its trends. It had no case like this one, so this counts as unchecked.", "Vertical affinities and the other thresholds have no check of their own."], "check_of_the_search": "120 of these molecules, of up to 25 atoms, were drawn at random and calculated again from other starts, with twice the search. Of 63 main-group ones, 59 kept their ionisation energies and adiabatic affinity within 0.05 eV (about 0.5% of an ionisation energy), and in 1 a value changed by over 0.2 eV or only one search found the ion. Of 57 with a transition metal, 54 kept their ionisation energies and adiabatic affinity within 0.05 eV (about 0.5% of an ionisation energy), and in none a value changed by over 0.2 eV or only one search found the ion.", "check_in_a_second_code": "Psi4 1.11 repeated ωB97M-V's single points for 56 small molecules drawn at random, from its own first guess and with no search for the electronic state. Of 99 adiabatic ionisation energies and affinities, 88 agree within 0.02 eV (about 0.2% of an ionisation energy, or 1% of an affinity), and 9 differ by over 0.1 eV. In 8 of those Psi4's total energies are the higher, as they would be if it stopped in a higher state. The median difference is 0.3 meV. ", "ionisation": {"vertical_ionisation_energy": {"eV": {"ωB97M-V": 7.52, "PBE0-D3(BJ)": 7.06, "r²SCAN-D4": 6.77, "B2GP-PLYP-D3(BJ)": 7.47}, "agreement": "They agree on its sign, and span 0.75 eV (10% of ωB97M-V's).", "of_which_eV": {"spin–orbit": -0.03}}, "adiabatic_ionisation_energy": {"eV": {"ωB97M-V": 6.92, "PBE0-D3(BJ)": 6.71, "r²SCAN-D4": 6.56, "B2GP-PLYP-D3(BJ)": 6.86}, "agreement": "They agree on its sign, and span 0.36 eV (5% of ωB97M-V's).", "of_which_eV": {"zero-point": 0.04, "spin–orbit": 0.0}}, "the_ion's_relaxation_from_the_neutral's_structure_in_ωB97M-V_eV": -0.67, "the_orbital_that_is_emptied_in_ωB97M-V": {"percent_on": {"N 2p": 72, "H 1s": 18, "Hf 5d": 5}, "rms_radius_Å": 1.9, "without_that_electron_it_is_a": "doublet"}}, "attachment": {"adiabatic_electron_affinity": {"eV": {"ωB97M-V": -0.72, "PBE0-D3(BJ)": -0.66, "r²SCAN-D4": -0.56, "B2GP-PLYP-D3(BJ)": -0.75}, "agreement": "They agree on its sign, and span 0.19 eV (26% of ωB97M-V's).", "of_which_eV": {"zero-point": 0.09, "spin–orbit": -0.03}}, "anion's_vertical_detachment_energy": {"eV": {"ωB97M-V": 0.42, "PBE0-D3(BJ)": 0.5, "r²SCAN-D4": 0.58, "B2GP-PLYP-D3(BJ)": 0.39}, "agreement": "They agree on its sign, and span 0.19 eV (45% of ωB97M-V's).", "of_which_eV": {"spin–orbit": 0.0}}, "the_extra_electron's_orbital_in_the_relaxed_anion_in_ωB97M-V": {"percent_on": {"Hf 5d": 54, "Hf 6s": 22, "N 2p": 4, "beyond the free atoms' filled and partly filled shells": 11}, "rms_radius_Å": 2.2, "without_that_electron_it_is_a": "singlet"}, "notes": ["At the neutral's structure, Hf(NMe2)3(NEtMe)⁻ isn't bound in these calculations, so no vertical affinity is given.", "In ωB97M-V the anion lies above the neutral and a free electron, so it's at best metastable."]}, "breaking": {"a_threshold_is": "The least energy that an electron has to bring, for two parts at rest in their lowest forms. An ion can appear later than that, since no barrier or rate of breaking is calculated, and attachment happens only at the molecule's resonances, which aren't calculated either. A negative threshold means that the step gives out energy. To break a bond into neutrals or an ion pair, an electron usually has to excite the molecule first, which can take several eV more than the energy given. Only the breaks that are listed were calculated, and another, such as one within a ligand or the loss of H2 or HX, may need less.", "breaks": [{"parts": [{"species": "Hf(NMe2)2(NEtMe)", "name": "bis(dimethylamido)(ethylmethylamido)hafnium", "spins": {"Hf(NMe2)2(NEtMe)": "doublet", "Hf(NMe2)2(NEtMe)⁺": "singlet", "Hf(NMe2)2(NEtMe)⁻": "singlet"}, "in_ωB97M-V_eV": {"adiabatic ionisation energy": 5.19, "adiabatic electron affinity": 0.12}}, {"species": "NMe2", "name": "dimethylaminyl radical", "spins": {"NMe2": "doublet", "NMe2⁺": "singlet", "NMe2⁻": "singlet"}, "in_ωB97M-V_eV": {"adiabatic ionisation energy, to NMe2⁺ (rearranged)": 5.76, "adiabatic electron affinity": 0.47}, "notes": ["NMe2⁺ has 1 stretched or broken C–H bond (1.97 Å) and 1 new N–H contact at a bonding distance (1.02 Å).", "In the search's def2-SVP, the lowest form with the neutral's bonds is a triplet 3.2 eV higher, which may not be a minimum."]}], "thresholds": [{"bond dissociation energy at 0 K": "Hf(NMe2)3(NEtMe) → Hf(NMe2)2(NEtMe) + NMe2", "eV": {"ωB97M-V": 4.19, "PBE0-D3(BJ)": 3.97, "r²SCAN-D4": 3.87, "B2GP-PLYP-D3(BJ)": 4.22}, "agreement": "They agree on its sign, and span 0.35 eV (8% of ωB97M-V's).", "of_which_eV": {"zero-point": -0.1, "spin–orbit": 0.04}}, {"dissociative ionisation": "e⁻ + Hf(NMe2)3(NEtMe) → Hf(NMe2)2(NEtMe)⁺ + NMe2 + 2 e⁻", "eV": {"ωB97M-V": 9.38, "PBE0-D3(BJ)": 9.17, "r²SCAN-D4": 9.07, "B2GP-PLYP-D3(BJ)": 9.34}, "agreement": "They agree on its sign, and span 0.31 eV (3% of ωB97M-V's).", "of_which_eV": {"zero-point": -0.04, "spin–orbit": 0.01}, "dissociation_energy_of_Hf(NMe2)3(NEtMe)⁺_into_these_in_ωB97M-V_eV": 2.46}, {"dissociative ionisation": "e⁻ + Hf(NMe2)3(NEtMe) → Hf(NMe2)2(NEtMe) + NMe2⁺ (rearranged) + 2 e⁻", "eV": {"ωB97M-V": 9.95, "PBE0-D3(BJ)": 9.86, "r²SCAN-D4": 9.86, "B2GP-PLYP-D3(BJ)": 9.95}, "agreement": "They agree on its sign, and span 0.09 eV (1% of ωB97M-V's).", "of_which_eV": {"zero-point": 0.05, "spin–orbit": 0.04}, "dissociation_energy_of_Hf(NMe2)3(NEtMe)⁺_into_these_in_ωB97M-V_eV": 3.03}, {"dissociative attachment": "e⁻ + Hf(NMe2)3(NEtMe) → Hf(NMe2)2(NEtMe)⁻ + NMe2", "eV": {"ωB97M-V": 4.07, "PBE0-D3(BJ)": 3.89, "r²SCAN-D4": 3.79, "B2GP-PLYP-D3(BJ)": 4.03}, "agreement": "They agree on its sign, and span 0.28 eV (7% of ωB97M-V's).", "of_which_eV": {"zero-point": -0.19, "spin–orbit": 0.06}, "dissociation_energy_of_Hf(NMe2)3(NEtMe)⁻_into_these_in_ωB97M-V_eV": 3.35}, {"dissociative attachment": "e⁻ + Hf(NMe2)3(NEtMe) → Hf(NMe2)2(NEtMe) + NMe2⁻", "eV": {"ωB97M-V": 3.73, "PBE0-D3(BJ)": 3.58, "r²SCAN-D4": 3.47, "B2GP-PLYP-D3(BJ)": 3.76}, "agreement": "They agree on its sign, and span 0.29 eV (8% of ωB97M-V's).", "of_which_eV": {"zero-point": -0.18, "spin–orbit": 0.04}, "dissociation_energy_of_Hf(NMe2)3(NEtMe)⁻_into_these_in_ωB97M-V_eV": 3.0}, {"ion pair": "e⁻ + Hf(NMe2)3(NEtMe) → Hf(NMe2)2(NEtMe)⁺ + NMe2⁻ + e⁻", "eV": {"ωB97M-V": 8.91, "PBE0-D3(BJ)": 8.77, "r²SCAN-D4": 8.67, "B2GP-PLYP-D3(BJ)": 8.88}, "agreement": "They agree on its sign, and span 0.24 eV (3% of ωB97M-V's).", "of_which_eV": {"zero-point": -0.11, "spin–orbit": 0.01}}]}, {"parts": [{"species": "Hf(NMe2)3", "name": "tris(dimethylamido)hafnium", "spins": {"Hf(NMe2)3": "doublet", "Hf(NMe2)3⁺": "singlet", "Hf(NMe2)3⁻": "singlet"}, "in_ωB97M-V_eV": {"adiabatic ionisation energy": 5.23, "adiabatic electron affinity": 0.11}}, {"species": "NEtMe", "name": "ethylmethylaminyl radical", "spins": {"NEtMe": "doublet", "NEtMe⁺": "singlet", "NEtMe⁻": "singlet"}, "in_ωB97M-V_eV": {"adiabatic ionisation energy, to NEtMe⁺ (rearranged)": 5.19, "adiabatic electron affinity": 0.57}, "notes": ["NEtMe⁺ has 1 stretched or broken C–H bond (1.97 Å) and 1 new N–H contact at a bonding distance (1.02 Å).", "In the search's def2-SVP, the lowest form with the neutral's bonds is a triplet 3.6 eV higher, which may not be a minimum."]}], "thresholds": [{"bond dissociation energy at 0 K": "Hf(NMe2)3(NEtMe) → Hf(NMe2)3 + NEtMe", "eV": {"ωB97M-V": 4.17, "PBE0-D3(BJ)": 3.95, "r²SCAN-D4": 3.84, "B2GP-PLYP-D3(BJ)": 4.21}, "agreement": "They agree on its sign, and span 0.37 eV (9% of ωB97M-V's).", "of_which_eV": {"zero-point": -0.1, "spin–orbit": 0.04}}, {"dissociative ionisation": "e⁻ + Hf(NMe2)3(NEtMe) → Hf(NMe2)3⁺ + NEtMe + 2 e⁻", "eV": {"ωB97M-V": 9.4, "PBE0-D3(BJ)": 9.19, "r²SCAN-D4": 9.09, "B2GP-PLYP-D3(BJ)": 9.37}, "agreement": "They agree on its sign, and span 0.31 eV (3% of ωB97M-V's).", "of_which_eV": {"zero-point": -0.03, "spin–orbit": 0.01}, "dissociation_energy_of_Hf(NMe2)3(NEtMe)⁺_into_these_in_ωB97M-V_eV": 2.48}, {"dissociative ionisation": "e⁻ + Hf(NMe2)3(NEtMe) → Hf(NMe2)3 + NEtMe⁺ (rearranged) + 2 e⁻", "eV": {"ωB97M-V": 9.36, "PBE0-D3(BJ)": 9.23, "r²SCAN-D4": 9.21, "B2GP-PLYP-D3(BJ)": 9.38}, "agreement": "They agree on its sign, and span 0.17 eV (2% of ωB97M-V's).", "of_which_eV": {"zero-point": 0.03, "spin–orbit": 0.04}, "dissociation_energy_of_Hf(NMe2)3(NEtMe)⁺_into_these_in_ωB97M-V_eV": 2.45}, {"dissociative attachment": "e⁻ + Hf(NMe2)3(NEtMe) → Hf(NMe2)3⁻ + NEtMe", "eV": {"ωB97M-V": 4.06, "PBE0-D3(BJ)": 3.85, "r²SCAN-D4": 3.76, "B2GP-PLYP-D3(BJ)": 4.0}, "agreement": "They agree on its sign, and span 0.30 eV (7% of ωB97M-V's).", "of_which_eV": {"zero-point": -0.2, "spin–orbit": 0.06}, "dissociation_energy_of_Hf(NMe2)3(NEtMe)⁻_into_these_in_ωB97M-V_eV": 3.33}, {"dissociative attachment": "e⁻ + Hf(NMe2)3(NEtMe) → Hf(NMe2)3 + NEtMe⁻", "eV": {"ωB97M-V": 3.6, "PBE0-D3(BJ)": 3.46, "r²SCAN-D4": 3.34, "B2GP-PLYP-D3(BJ)": 3.64}, "agreement": "They agree on its sign, and span 0.30 eV (8% of ωB97M-V's).", "of_which_eV": {"zero-point": -0.18, "spin–orbit": 0.04}, "dissociation_energy_of_Hf(NMe2)3(NEtMe)⁻_into_these_in_ωB97M-V_eV": 2.88}, {"ion pair": "e⁻ + Hf(NMe2)3(NEtMe) → Hf(NMe2)3⁺ + NEtMe⁻ + e⁻", "eV": {"ωB97M-V": 8.84, "PBE0-D3(BJ)": 8.7, "r²SCAN-D4": 8.59, "B2GP-PLYP-D3(BJ)": 8.8}, "agreement": "They agree on its sign, and span 0.25 eV (3% of ωB97M-V's).", "of_which_eV": {"zero-point": -0.11, "spin–orbit": 0.01}}]}], "notes": ["In ωB97M-V the lowest dissociative ionisation here is e⁻ + Hf(NMe2)3(NEtMe) → Hf(NMe2)3 + NEtMe⁺ (rearranged) + 2 e⁻, at 9.36 eV. Another is lower in PBE0-D3(BJ), r²SCAN-D4 and B2GP-PLYP-D3(BJ).", "Of the thresholds given, the lowest whose ion keeps its own bonds is e⁻ + Hf(NMe2)3(NEtMe) → Hf(NMe2)2(NEtMe)⁺ + NMe2 + 2 e⁻, at 9.38 eV.", "In ωB97M-V the lowest dissociative attachment here is e⁻ + Hf(NMe2)3(NEtMe) → Hf(NMe2)3 + NEtMe⁻, at 3.60 eV. It's the lowest in the other methods too."]}, "structures": [{"species": "Hf(NMe2)3(NEtMe)", "spin": "singlet", "in_ωB97X-D3(BJ)": {"parts": [{"part": "Hf", "count": 1, "Hirshfeld_charge_e": 0.7}, {"part": "NMe2", "count": 3, "distances_Å": {"Hf–N": 2.053}, "Hirshfeld_charge_e": -0.18}, {"part": "NEtMe", "count": 1, "distances_Å": {"Hf–N": 2.046}, "Hirshfeld_charge_e": -0.14}], "angles_degrees": {"N–Hf–N": [107, 108, 110, 112, 113]}, "zero_point_energy_eV": 9.68, "atoms_Å": "Hf 0.000 0.000 0.000; C -0.293 -0.269 3.073; N 0.290 0.475 1.977; C 1.064 1.614 2.424; H -0.974 0.356 3.685; H 0.481 -0.677 3.755; H -0.883 -1.122 2.697; H 1.481 2.162 1.562; H 1.915 1.310 3.068; H 0.452 2.329 3.010; C -3.002 -0.232 -1.005; N -1.864 -0.804 -0.319; C -2.125 -2.139 0.181; H -2.762 0.773 -1.386; H -3.884 -0.138 -0.340; H -3.313 -0.849 -1.873; H -2.416 -2.836 -0.630; H -1.221 -2.561 0.656; H -2.935 -2.155 0.938; C 1.159 -2.298 -1.619; N 1.370 -1.450 -0.464; C 2.598 -1.756 0.238; H 1.109 -3.371 -1.342; H 0.207 -2.045 -2.119; H 1.967 -2.189 -2.369; H 2.622 -2.808 0.588; H 2.708 -1.108 1.121; H 3.489 -1.609 -0.406; C 1.985 1.110 -2.736; C 1.067 2.192 -2.185; N 0.237 1.705 -1.105; C -0.685 2.708 -0.600; H 2.647 0.714 -1.950; H 2.611 1.506 -3.551; H 1.400 0.266 -3.134; H 1.675 3.054 -1.838; H 0.430 2.585 -3.004; H -1.291 2.302 0.235; H -1.399 3.053 -1.374; H -0.161 3.599 -0.202"}}, {"species": "Hf(NMe2)3(NEtMe)⁺", "spin": "doublet", "⟨S²⟩_in_ωB97M-V": 0.76, "starts_relaxed": {"by the learned potential": 40, "by DFT": 3}, "in_ωB97X-D3(BJ)": {"parts": [{"part": "Hf", "count": 1, "Hirshfeld_charge_e": 0.72, "Hirshfeld_spin": 0.0}, {"part": "NMe2", "count": 1, "distances_Å": {"Hf–N": 2.008}, "Hirshfeld_charge_e": -0.03, "Hirshfeld_spin": 0.05}, {"part": "NMe2", "count": 2, "distances_Å": {"Hf–N": 2.006}, "Hirshfeld_charge_e": -0.04, "Hirshfeld_spin": 0.01}, {"part": "NEtMe", "count": 1, "distances_Å": {"Hf–N": 2.257}, "Hirshfeld_charge_e": 0.41, "Hirshfeld_spin": 0.93}], "angles_degrees": {"N–Hf–N": [103, 105, 115]}, "zero_point_energy_eV": 9.72, "atoms_Å": "Hf 0.000 0.000 0.000; C -1.116 -3.028 0.155; N -1.211 -1.582 0.255; C -2.561 -1.116 0.555; H -1.387 -3.515 1.109; H -1.794 -3.416 -0.625; H -0.093 -3.330 -0.109; H -3.287 -1.415 -0.222; H -2.919 -1.497 1.528; H -2.591 -0.008 0.612; C -2.055 1.793 -1.733; N -0.809 1.509 -1.045; C 0.174 2.582 -1.155; H -2.549 2.691 -1.318; H -2.749 0.945 -1.640; H -1.885 1.972 -2.809; H 0.463 2.781 -2.202; H -0.198 3.524 -0.713; H 1.104 2.319 -0.610; C 2.865 0.036 -1.469; N 1.881 -0.464 -0.526; C 2.341 -1.631 0.218; H 3.789 0.361 -0.955; H 3.146 -0.741 -2.202; H 2.464 0.894 -2.029; H 3.234 -1.403 0.829; H 2.587 -2.479 -0.446; H 1.554 -1.989 0.913; C 2.497 1.474 2.518; C 1.306 0.601 2.941; N 0.175 0.870 2.075; C -0.807 1.782 2.601; H 2.793 1.253 1.482; H 2.255 2.544 2.602; H 3.350 1.263 3.179; H 1.036 0.793 3.992; H 1.575 -0.462 2.838; H -1.340 1.294 3.439; H -0.313 2.679 3.017; H -1.528 2.077 1.828"}}, {"species": "Hf(NMe2)3(NEtMe)⁻", "spin": "doublet", "⟨S²⟩_in_ωB97M-V": 0.75, "starts_relaxed": {"by the learned potential": 40, "by DFT": 3}, "in_ωB97X-D3(BJ)": {"parts": [{"part": "Hf", "count": 1, "Hirshfeld_charge_e": 0.5, "Hirshfeld_spin": 0.7}, {"part": "NMe2", "count": 1, "distances_Å": {"Hf–N": 2.136}, "Hirshfeld_charge_e": -0.42, "Hirshfeld_spin": 0.12}, {"part": "NMe2", "count": 1, "distances_Å": {"Hf–N": 2.135}, "Hirshfeld_charge_e": -0.41, "Hirshfeld_spin": 0.09}, {"part": "NMe2", "count": 1, "distances_Å": {"Hf–N": 2.109}, "Hirshfeld_charge_e": -0.34, "Hirshfeld_spin": 0.03}, {"part": "NEtMe", "count": 1, "distances_Å": {"Hf–N": 2.112}, "Hirshfeld_charge_e": -0.34, "Hirshfeld_spin": 0.05}], "angles_degrees": {"N–Hf–N": [94, 95, 96, 124, 158]}, "zero_point_energy_eV": 9.589, "atoms_Å": "Hf 0.000 0.000 0.000; C 0.413 0.704 3.206; N 0.811 0.749 1.828; C 2.067 1.445 1.673; H 0.293 1.721 3.650; H 1.155 0.172 3.850; H -0.550 0.180 3.303; H 2.369 1.476 0.610; H 2.901 0.963 2.235; H 2.018 2.502 2.024; C -2.364 -0.142 -2.142; N -1.433 -0.872 -1.320; C -1.789 -2.268 -1.257; H -2.092 0.925 -2.179; H -3.412 -0.206 -1.764; H -2.388 -0.523 -3.191; H -1.767 -2.752 -2.262; H -1.088 -2.820 -0.609; H -2.812 -2.431 -0.848; C 1.634 -2.234 -1.504; N 1.442 -1.515 -0.268; C 2.418 -1.918 0.719; H 1.560 -3.336 -1.362; H 0.872 -1.945 -2.243; H 2.635 -2.043 -1.956; H 2.376 -3.012 0.923; H 2.240 -1.392 1.669; H 3.462 -1.700 0.395; C 1.122 1.025 -3.044; C 0.530 2.217 -2.299; N 0.072 1.870 -0.980; C -0.428 3.023 -0.270; H 1.970 0.598 -2.485; H 1.480 1.322 -4.045; H 0.370 0.230 -3.162; H 1.295 3.028 -2.246; H -0.301 2.644 -2.911; H -0.756 2.739 0.745; H -1.297 3.497 -0.782; H 0.346 3.816 -0.155"}}], "run_times": ["ωB97X-D3(BJ) relaxations of a neutral species, with its vibrations, and its single points in four functionals and with spin–orbit coupling, and its ions at that structure, its Hartree–Fock orbitals and its dipole in small fields, in PySCF (40 atoms): 2,975 s on 32 vCPUs (AMD EPYC).", "search over the ions' shapes, conformers and spins, with the learned potential OrbMol-v2, 5 runs (9 to 40 atoms): 78 to 522 s each on 4 vCPUs (AMD EPYC).", "ωB97X-D3(BJ) relaxations of a cation, with its vibrations, and its single points in four functionals and with spin–orbit coupling, in PySCF (40 atoms): 4,782 s on 32 vCPUs (AMD EPYC).", "ωB97X-D3(BJ) relaxations of an anion, with its vibrations, and its single points in four functionals and with spin–orbit coupling, in PySCF (40 atoms): 5,590 s on 32 vCPUs (AMD EPYC).", "ωB97X-D3(BJ) relaxations of a neutral species, with its vibrations, and its single points in four functionals and with spin–orbit coupling, and its ions at that structure, its Hartree–Fock orbitals and its dipole in small fields, in PySCF, 2 runs (28 to 31 atoms): 2,382 to 3,734 s each on 16 vCPUs (AMD EPYC).", "ωB97X-D3(BJ) relaxations of a cation, with its vibrations, and its single points in four functionals and with spin–orbit coupling, in PySCF, 2 runs (28 to 31 atoms): 1,725 to 2,830 s each on 16 vCPUs (AMD EPYC).", "ωB97X-D3(BJ) relaxations of an anion, with its vibrations, and its single points in four functionals and with spin–orbit coupling, in PySCF, 2 runs (28 to 31 atoms): 2,866 to 3,282 s each on 16 vCPUs (AMD EPYC, Intel Xeon).", "ωB97X-D3(BJ) relaxations of a neutral species, with its vibrations, and its single points in four functionals and with spin–orbit coupling, and its ions at that structure, its Hartree–Fock orbitals and its dipole in small fields, in PySCF, 2 runs (9 to 12 atoms): 333 to 809 s each on 4 vCPUs (AMD EPYC).", "ωB97X-D3(BJ) relaxations of a cation, with its vibrations, and its single points in four functionals and with spin–orbit coupling, in PySCF, 2 runs (9 to 12 atoms): 185 to 528 s each on 4 vCPUs (AMD EPYC, Intel Xeon).", "ωB97X-D3(BJ) relaxations of an anion, with its vibrations, and its single points in four functionals and with spin–orbit coupling, in PySCF, 2 runs (9 to 12 atoms): 236 to 595 s each on 4 vCPUs (AMD EPYC)."]}